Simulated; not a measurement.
{"property": "formation energy and charge levels of a defect in a 2D semiconductor or insulator", "host": "monolayer BiOCl (matlockite type)", "formula": "BiOCl", "defect": "F on a site of Cl", "symbol": "F_Cl", "series": ["Atoms on a site of Cl, in monolayer BiOCl, with what is put in changing", "Monolayers with F on the site of an anion, with the host changing"], "method": "Plane-wave PAW DFT in our DFT code, on a free-standing monolayer that repeats only in its plane, with no symmetry and no vibrations. r²SCAN+rVV10 made 74 rough relaxations in a cell of 54 sites at one k-point, from different sites, remade bonds, random moves and net spins, and from the lowest neutral shapes among 120 relaxations in a learned potential. The search had no starts from the learned potential PET-MAD. In 3,051 other cases its starts gave a neutral form over 0.1 eV (4% of a typical gap) below the other first starts' in 1.0%, and such a form of another defect in 2.4%. That test covered only neutral states. r²SCAN+rVV10 relaxed the lowest few at each charge in the main cell of 150 sites at Γ, and HSE06, which has no dispersion here, relaxed the lowest few of those, and each charge's shape at the next. r²SCAN+rVV10 also tried HSE06's lowest. rev-vdW-DF2 relaxed only r²SCAN+rVV10's lowest, or failing that HSE06's. Each of these three functionals has its own lattice, which is held. Forces were brought under 0.025 eV/Å. The charges from −2 to +2 were tried. The screened hybrid is a single point on HSE06's structure. It is r²SCAN with a share of exact exchange that follows the sheet's calculated screening, from 16% at short range to 100% at long range. Spin–orbit coupling is only in the values that name it, which are single points with any moment along the normal. Each listed charge's lowest state in the main cell was tested by our DFT code's search for lower electronic states. A charged cell is corrected to a lone defect by our own form of the dielectric-slab correction (after Komsa and others, Phys. Rev. X 4, 031044), with r²SCAN+rVV10's static polarisabilities and the far atoms' potentials.", "lab_check_and_known_error": "This kind missed its lab check for levels, sites and ionisation energies, and passed it for the type of doping. The levels were measured by tunnelling in Mo and W dichalcogenides on substrates, while these sheets are free, and are themselves uncertain by 0.1 to 0.35 eV. With spin–orbit shifts added, HSE06's one-electron levels missed 21 measured depths by 0.30 eV on average (14% of the gap, against a mark of 10%), mostly by being shallower, and ordered 87% of clearly different pairs rightly. Its charge transition levels missed 12 by 0.29 eV (15%), the screened hybrid's by 0.27 (14%), and both ordered only 55% rightly. HSE06 had the measured type of doping in 24 of 26 cases, and the site, shape or spin in 10 of 14, some of them measured on thicker crystals, and two hosts' ionisation energies missed by 3% on average. Before doubtful measurements were set aside those were 25 of 29, 10 of 15 and, for three hosts, 6%. No formation energy was checked against a measurement. In r²SCAN+rVV10, and mostly in Mo and W dichalcogenides, a cell about twice as large moved formation energies and levels by 0.02 eV on average (under 1% of the mean energy or gap), though a shallow carrier's can move by 0.2. In that functional VASP repeated 49 formation energies to 0.02 eV on average (0.7% of their mean size), and 99 levels to under 0.01 eV (0.3% of the gap). In 59 cases from across this kind, a search with three times the starts found an HSE06 state that was over 0.1 eV lower (4% of a typical gap) at 10 of 195 charges, by up to 0.85 eV, though at none in a Mo or W dichalcogenide.", "definitions": "A defect counts as named while its guests stay near their sites and no other atom leaves its own by most of a bond. Other defects of the same atoms, such as swaps, weren't searched in full. Charge transition levels are thermodynamic, between the lowest shapes and spins found at each charge, and include the weakly screened energy of charging a sheet in vacuum. Of the band gaps, only the screened hybrid's and G₀W₀'s have that energy too, so a level just beyond another method's edge (a negative depth) can be inside a free sheet's gap. The screened hybrid's depths can be a few tenths of an eV too large, as its gap is mostly wider than G₀W₀'s and lacks spin–orbit coupling. A substrate or a dielectric would narrow the gap, and make donors and acceptors shallower. A carrier spreads over the cell if its mean weight on the outer half of the atoms is over 60% of that on all. A charge that is only such a carrier isn't counted, and a method that doesn't hold a charge has no value for its levels. A defect that is positive at mid-gap acts as a donor, and one that is negative as an acceptor, while a neutral one may still be a deep trap. There two charges are given where a level lies within 0.1 eV, and a neutral defect's spread carrier counts as given up. The screening length is 2π times the in-plane polarisability. One-electron levels are Kohn–Sham eigenvalues above that method's valence band, aligned by the far atoms with no charge correction. They're among the ten bands on either side of the last filled one, less those that spread over the cell. Without spin or spin–orbit coupling each holds two electrons. HSE06's solid reservoirs have r²SCAN+rVV10's cells, which are scaled to its own minimum unless they hold layers, chains or molecules. In a limit that is rich in one of the host's elements, the monolayer sets the other's, and no further compound is considered. A method in which the monolayer is unstable against its elements has no such limits. Heights count from the bent sheet, and nearest atoms are in Å from the defect's middle, with z along the normal. Moments are Hirshfeld's. A small v is a vacancy.", "notes": ["In the screened hybrid the charge +2 isn't listed as stable, since it's the lowest only at Fermi levels where the perfect sheet itself traps carriers, or within 0.05 eV of those.", "In HSE06 the charge +2 is stable over less than 0.15 eV, which is within the method's error."], "host_values": {"lattice_constants_Å": {"HSE06": [3.855], "r²SCAN+rVV10": [3.851], "rev-vdW-DF2": [3.877]}, "bonds_in_HSE06_Å": {"Bi–O": [2.3], "Bi–Cl": [3.06]}, "band_gap_eV": {"HSE06": 3.77, "screened hybrid": 4.93, "r²SCAN+rVV10": 3.2, "rev-vdW-DF2": 2.75, "r²SCAN+rVV10 with spin–orbit coupling": 2.85, "G₀W₀ from r²SCAN, on HSE06's structure": 4.82}, "valence_band_from_the_vacuum_eV": {"HSE06": -8.18, "screened hybrid": -8.81, "r²SCAN+rVV10": -7.71, "rev-vdW-DF2": -7.66, "r²SCAN+rVV10 with spin–orbit coupling": -7.74}, "static_screening_length_in_r²SCAN+rVV10_Å": 226.0, "carriers_trapped_by_the_perfect_sheet": {"about": "In the same cells and methods, the sheet with no defect was searched for a pair of holes or of electrons that traps itself, from joined atoms and broken bonds, and in HSE06 for a single carrier, from a few distortions. A positive depth means that they are lower trapped than in the band, and a negative one that the state is metastable. No barrier to trapping was calculated, and none of this was checked against a measurement.", "states": [{"carriers": "two electrons", "structure_in_HSE06": "Of the host's atoms, these have drawn together: Bi–Bi from 3.86 to 3.00 Å. Of the host's atoms, these have drawn apart: Bi–O from 2.30 to 2.90 Å and Bi–O from 2.30 to 2.91 Å.", "transition": "(0/-2)", "below_the_conduction_band_eV": {"HSE06": -0.48, "screened hybrid": 0.02, "r²SCAN+rVV10": -0.71}}, {"carriers": "a hole", "structure_in_HSE06": "No bond is made or broken. The largest moment is 0.16 μB, on Bi.", "transition": "(+1/0)", "above_the_valence_band_eV": {"HSE06": -0.05, "screened hybrid": 0.51}}, {"carriers": "two holes", "structure_in_HSE06": "One O lies 1.30 Å sideways from a site of O, with 1 O at 1.45 Å and 2 Bi at 2.29 Å. From it, that site's other neighbours are 3 O at 3.00 (×2) and 3.87 Å and 2 Bi at 3.45 Å.", "transition": "(+2/0)", "above_the_valence_band_eV": {"HSE06": 0.07, "screened hybrid": 0.5, "r²SCAN+rVV10": -0.53}}]}, "formation_energy_eV_per_formula_unit": {"HSE06": -3.67, "r²SCAN+rVV10": -4.31, "rev-vdW-DF2": -4.11}}, "formation_energy_when_neutral_eV": {"from F₂ gas and Cl₂ gas": {"HSE06": -1.44, "r²SCAN+rVV10": -1.35, "rev-vdW-DF2": -1.33}}, "charge_with_the_Fermi_level_at_mid_gap": {"HSE06": "0", "screened hybrid": "0", "r²SCAN+rVV10": "0", "rev-vdW-DF2": "0"}, "charges_stable_within_the_gap": {"HSE06": [2, 0], "screened hybrid": [0, -2]}, "charge_transition_levels": [{"transition": "(+2/+1)", "caution": "Some of these results are doubtful; see the notes after them.", "from_the_vacuum_eV": {"HSE06": -7.45, "screened hybrid": -7.77}, "above_the_valence_band_eV": {"HSE06": 0.73, "screened hybrid": 1.04}, "below_the_conduction_band_eV": {"HSE06": 3.04, "screened hybrid": 3.89}, "notes_on_the_results": {"caution": ["At the charge +2 the carrier is lower when spread over the cell in r²SCAN+rVV10, where a higher state that holds it is counted. In HSE06 the charge +1 is never the lowest (negative U)."]}}, {"transition": "(+1/0)", "from_the_vacuum_eV": {"HSE06": -8.65, "screened hybrid": -8.76}, "above_the_valence_band_eV": {"HSE06": -0.47, "screened hybrid": 0.05}, "below_the_conduction_band_eV": {"HSE06": 4.24, "screened hybrid": 4.88}, "notes_on_the_results": {"caution": ["In HSE06 and the screened hybrid the perfect sheet's own level for trapped holes is deeper than this one or within 0.2 eV of it, so in this step the defect holds them little better, if at all. In HSE06 the charge +1 is never the lowest (negative U)."]}}, {"transition": "(0/-1)", "caution": "Some of these results are doubtful; see the notes after them.", "from_the_vacuum_eV": {"HSE06": -4.02, "screened hybrid": -4.06}, "above_the_valence_band_eV": {"HSE06": 4.16, "screened hybrid": 4.75}, "below_the_conduction_band_eV": {"HSE06": -0.39, "screened hybrid": 0.18}, "notes_on_the_results": {"caution": ["In HSE06 and the screened hybrid the perfect sheet's own level for trapped electrons is deeper than this one or within 0.2 eV of it, so in this step the defect holds them little better, if at all. At the charge -1 the carrier is lower when spread over the cell in HSE06, where a higher state that holds it is counted. In HSE06 the charge -1 is never the lowest (negative U)."]}}, {"transition": "(-1/-2)", "caution": "Some of these results are doubtful; see the notes after them.", "from_the_vacuum_eV": {"HSE06": -4.48, "screened hybrid": -4.41}, "above_the_valence_band_eV": {"HSE06": 3.7, "screened hybrid": 4.4}, "below_the_conduction_band_eV": {"HSE06": 0.07, "screened hybrid": 0.53}, "notes_on_the_results": {"caution": ["At the charge -1 the carrier is lower when spread over the cell in HSE06, where a higher state that holds it is counted. In HSE06 the charge -1 is never the lowest (negative U)."]}}, {"transition": "(+2/0)", "caution": "Some of these results are doubtful; see the notes after them.", "from_the_vacuum_eV": {"HSE06": -8.05, "screened hybrid": -8.26, "r²SCAN+rVV10": -8.21, "rev-vdW-DF2": -8.12, "r²SCAN+rVV10 with spin–orbit coupling": -8.18}, "above_the_valence_band_eV": {"HSE06": 0.13, "screened hybrid": 0.55, "r²SCAN+rVV10": -0.5, "rev-vdW-DF2": -0.46, "r²SCAN+rVV10 with spin–orbit coupling": -0.45}, "below_the_conduction_band_eV": {"HSE06": 3.64, "screened hybrid": 4.39, "r²SCAN+rVV10": 3.7, "rev-vdW-DF2": 3.22, "r²SCAN+rVV10 with spin–orbit coupling": 3.29}, "notes_on_the_results": {"caution": ["In HSE06 and the screened hybrid the perfect sheet's own level for trapped holes is deeper than this one or within 0.2 eV of it, so in this step the defect holds them little better, if at all. At the charge +2 the carrier is lower when spread over the cell in r²SCAN+rVV10, where a higher state that holds it is counted."]}}, {"transition": "(0/-2)", "from_the_vacuum_eV": {"HSE06": -4.25, "screened hybrid": -4.23, "r²SCAN+rVV10": -4.11, "rev-vdW-DF2": -4.3, "r²SCAN+rVV10 with spin–orbit coupling": -4.5}, "above_the_valence_band_eV": {"HSE06": 3.93, "screened hybrid": 4.57, "r²SCAN+rVV10": 3.6, "rev-vdW-DF2": 3.36, "r²SCAN+rVV10 with spin–orbit coupling": 3.24}, "below_the_conduction_band_eV": {"HSE06": -0.16, "screened hybrid": 0.36, "r²SCAN+rVV10": -0.4, "rev-vdW-DF2": -0.61, "r²SCAN+rVV10 with spin–orbit coupling": -0.39}}], "agreement_of_the_methods": "HSE06, r²SCAN+rVV10 and rev-vdW-DF2 agree on the sign of the formation energy from the elements, and span 0.11 eV, or 8% of the largest. HSE06, screened hybrid, r²SCAN+rVV10 and rev-vdW-DF2 agree on its charge at mid-gap. From the vacuum, the 2 functionals' (+2/+1) levels span 0.32 eV, or 8% of HSE06's gap. From the vacuum, the 2 functionals' (+1/0) levels span 0.11 eV, or 3% of HSE06's gap. From the vacuum, the 2 functionals' (0/-1) levels span 0.04 eV, or 1% of HSE06's gap. From the vacuum, the 2 functionals' (-1/-2) levels span 0.07 eV, or 2% of HSE06's gap. From the vacuum, the 4 functionals' (+2/0) levels span 0.21 eV, or 6% of HSE06's gap. From the vacuum, the 4 functionals' (0/-2) levels span 0.19 eV, or 5% of HSE06's gap.", "states": [{"charge": 2, "method": "HSE06", "net_spin_μB": 0, "structure": "One O lies 0.08 Å along the normal and 1.26 Å sideways from a site of O, with 1 O at 1.45 Å and 2 Bi at 2.29 and 2.31 Å. From it, that site's other neighbours are 3 O at 2.92, 3.06 and 3.83 Å and 2 Bi at 3.35 and 3.49 Å. One F lies 0.45 Å inwards and 0.71 Å sideways from a site of Cl, with 2 Bi at 2.33 and 2.36 Å. From it, that site's other neighbours are 3 O at 2.65, 2.97 and 3.04 Å and 2 Bi at 3.48 and 3.71 Å. Those two sites are 3.29 Å apart. Of the host's atoms, these have drawn together: Bi–Cl from 3.06 to 2.68 Å and Bi–Cl from 3.06 to 2.71 Å.", "Bader_charges_e": ["O -0.68", "F -0.79"], "one_electron_levels_in_the_gap_eV": {"HSE06": [], "r²SCAN+rVV10 with spin–orbit coupling": []}, "charge_correction_eV": 2.16, "nearest_atoms": ["O 0.84 -0.44 0.08", "F -0.84 0.44 2.19", "O -0.13 -1.52 0.07", "Bi -0.34 0.60 -1.57", "Bi 2.04 -1.80 1.53", "Bi -2.07 -1.34 1.33", "Bi -2.02 2.24 1.23", "Bi 1.82 2.51 1.33", "Bi 3.92 0.34 -1.36", "O 3.61 2.21 0.01", "O -2.12 0.40 -0.13", "O 3.70 -1.54 0.10", "O -0.17 2.29 -0.12", "Cl 1.81 -1.64 -2.64", "Cl 1.72 2.18 -2.63", "Cl -4.01 0.41 2.63", "Cl 3.59 0.33 2.65", "O 1.83 -3.49 0.09", "Bi -0.08 -3.52 -1.29", "Cl -0.10 4.12 2.65", "O 1.77 4.25 0.04", "O 5.67 0.36 -0.04", "Cl -0.14 -3.50 2.72", "O -1.99 -3.41 0.01", "Cl -2.10 -1.58 -2.69", "O -4.01 -1.50 0.00", "O -4.03 2.32 -0.05", "Bi 3.70 -3.49 -1.23", "Bi 5.68 2.29 1.24", "Bi 3.71 4.27 -1.25"]}, {"charge": 1, "method": "HSE06", "net_spin_μB": 1, "structure": "One F lies 0.55 Å inwards and 0.54 Å sideways from a site of Cl, with 2 Bi at 2.38 and 2.43 Å. From it, that site's other neighbours are 4 O at 2.64, 2.88 (×2) and 3.12 Å and 2 Bi at 3.21 and 3.43 Å.", "largest_moments_μB": ["O 0.50", "O 0.38"], "Bader_charges_e": ["F -0.81"], "one_electron_levels_in_the_gap_eV": {"HSE06": ["1.00: down, empty, 79% on O, 11% on Bi, 10% on Cl"]}, "charge_correction_eV": 0.54, "nearest_atoms": ["F 0.00 0.00 2.09", "Bi -1.34 1.77 1.24", "Bi -1.35 -1.84 1.27", "O -1.44 -0.07 -0.12", "O 0.51 1.84 -0.07", "O 0.64 -1.87 -0.01", "Bi 2.43 1.92 1.26", "O 2.30 -0.23 -0.01", "Bi 2.57 -2.13 1.33", "Cl -3.27 -0.11 2.63", "Bi 0.48 -0.01 -1.41", "Cl 0.53 3.68 2.65", "Cl 0.54 -3.89 2.66", "Cl 4.35 -0.11 2.65", "O -3.35 1.84 -0.05", "O -3.32 -1.98 -0.01", "O -1.40 3.79 -0.04", "O -1.33 -3.88 -0.01"]}, {"charge": 0, "method": "HSE06", "net_spin_μB": 0, "structure": "One F lies 0.62 Å inwards and 0.34 Å sideways from a site of Cl, with 1 Bi at 2.33 Å. From it, that site's other neighbours are 4 O at 2.71 (×2), 2.99 and 3.01 Å and 3 Bi at 2.82, 2.87 and 3.20 Å.", "Bader_charges_e": ["F -0.82"], "one_electron_levels_in_the_gap_eV": {"HSE06": [], "r²SCAN+rVV10 with spin–orbit coupling": []}, "nearest_atoms": ["F 0.00 0.00 2.01", "Bi -1.57 -1.55 1.26", "O 0.23 -1.68 -0.09", "O -1.71 0.26 -0.08", "Bi 2.14 -1.66 1.20", "Bi -1.69 2.17 1.20", "O 2.15 0.26 -0.06", "O 0.23 2.18 -0.06", "Bi 2.17 2.20 1.20", "Bi 0.25 0.28 -1.33", "Cl 0.23 -3.55 2.64", "Cl -3.57 0.25 2.64", "Cl 4.05 0.25 2.64", "Cl 0.23 4.08 2.64", "O -1.69 -3.61 -0.04", "O -3.64 -1.66 -0.04", "O 2.15 -3.58 -0.02", "O -3.61 2.18 -0.02"]}, {"charge": -1, "method": "HSE06", "net_spin_μB": 1, "structure": "One F lies 0.48 Å inwards and 0.59 Å sideways from a site of Cl, with 1 Bi at 2.22 Å. From it, that site's other neighbours are 4 O at 2.68, 2.79, 3.09 and 3.26 Å and 3 Bi at 2.78, 3.05 and 3.11 Å. Of the host's atoms, these have drawn apart: Bi–O from 2.30 to 2.83 Å and Bi–O from 2.30 to 2.85 Å.", "largest_moments_μB": ["Bi 0.64"], "Bader_charges_e": ["F -0.82"], "one_electron_levels_in_the_gap_eV": {"HSE06": ["2.83: up, filled, 61% on Bi, 21% on O, 10% on Cl, 9% on F"]}, "charge_correction_eV": 0.52, "nearest_atoms": ["F 0.00 0.00 2.20", "Bi -1.34 -1.54 1.33", "Bi 2.23 1.98 1.56", "O -1.46 0.28 -0.03", "Bi -1.44 2.18 1.26", "O 0.50 -1.65 0.01", "Bi 2.45 -1.67 1.25", "O 0.50 2.19 0.07", "O 2.44 0.27 0.05", "Cl -3.37 0.26 2.68", "Bi 0.52 0.29 -1.23", "Cl 0.48 -3.54 2.69", "Cl 0.53 4.13 2.70", "Cl 4.40 0.31 2.70", "O -3.40 -1.64 -0.04", "O -1.42 -3.62 -0.03", "O -3.35 2.20 0.01"]}, {"charge": -2, "method": "HSE06", "net_spin_μB": 0, "structure": "One F lies 0.28 Å inwards and 1.00 Å sideways from a site of Cl, with 2 Bi at 2.34 and 2.36 Å. From it, that site's other neighbours are 4 O at 2.66, 3.05 (×2) and 3.91 Å and 2 Bi at 3.21 Å. Of the host's atoms, these have drawn together: Bi–Bi from 3.86 to 3.05 Å. Of the host's atoms, these have drawn apart: Bi–Cl from 3.06 to 3.52 Å, Bi–O from 2.30 to 2.87 Å, Bi–O from 2.30 to 2.89 Å, Bi–O from 2.30 to 2.94 Å and Bi–O from 2.30 to 2.96 Å.", "Bader_charges_e": ["F -0.82"], "one_electron_levels_in_the_gap_eV": {"HSE06": ["2.18: filled, 65% on Bi, 19% on O, 10% on Cl, 6% on F"], "r²SCAN+rVV10 with spin–orbit coupling": ["1.83 (×2): filled"]}, "charge_correction_eV": 2.12, "nearest_atoms": ["F 0.00 0.00 2.43", "Bi -1.00 -1.82 1.35", "Bi -1.00 1.84 1.35", "Bi 2.70 1.52 1.60", "Bi 2.71 -1.53 1.59", "O -1.04 0.01 -0.02", "O 0.95 -1.81 0.16", "O 0.95 1.82 0.17", "Cl -3.07 0.01 2.71", "O 3.03 0.01 -0.03", "Cl 0.96 -3.66 2.78", "Cl 0.96 3.69 2.77", "Bi 0.94 0.01 -1.20", "Cl 5.00 0.01 2.73", "O -2.94 -1.91 0.00", "O -2.94 1.92 0.00", "O -0.96 -3.84 0.06", "O -0.95 3.85 0.07", "Bi -2.93 0.01 -1.27"], "next_states_found": [{"higher_by_eV": {"HSE06": 0.05}, "net_spin_μB": 0, "structure": "One F lies 0.11 Å outwards and 1.06 Å sideways from a site of Cl, with 2 Bi at 2.29 Å. From it, that site's other neighbours are 4 O at 2.82, 3.21 and 3.93 (×2) Å and 2 Bi at 3.55 and 3.71 Å. Of the host's atoms, these have drawn together: Bi–Bi from 3.86 to 3.01 Å. Of the host's atoms, these have drawn apart: Bi–Cl from 3.06 to 3.79 Å, Bi–O from 2.30 to 2.78 Å, Bi–O from 2.30 to 2.83 Å, Bi–O from 2.30 to 3.22 Å and Bi–O from 2.30 to 3.28 Å."}]}], "run_times": ["r²SCAN+rVV10 single point in our DFT code (54 atoms): 20 s on 4 vCPUs (AMD EPYC).", "r²SCAN+rVV10 rough relaxations of the search, up to eight in turn, in our DFT code, 17 runs (54 atoms): 41 to 1,162 s each on 4 vCPUs (AMD EPYC 9755).", "relaxations with a learned potential, and not DFT (54 atoms): 6 s on one shared H100.", "r²SCAN+rVV10 single point in our DFT code, 5 runs (150 atoms): 66 to 148 s each on 16 vCPUs (AMD EPYC, AMD EPYC 9755).", "r²SCAN+rVV10 relaxation in our DFT code, 11 runs (150 atoms): 190 to 939 s each on 16 vCPUs (AMD EPYC 9755, Intel Xeon 6975P-C).", "HSE06 single point in our DFT code (150 atoms): 15 s on one H200.", "HSE06 relaxation in our DFT code, 14 runs (150 atoms): 17 to 61 s each on one H100.", "HSE06 search for a lower electronic state in our DFT code, 6 runs (150 atoms): 46 to 56 s each on one H100.", "r²SCAN+rVV10 search for a lower electronic state in our DFT code, 3 runs (150 atoms): 327 to 785 s each on 16 vCPUs (AMD EPYC 9755).", "screened hybrid single point in our DFT code (150 atoms): 45 s on one H200.", "screened hybrid single point with a search for a lower electronic state in our DFT code, 5 runs (150 atoms): 59 to 159 s each on one H100.", "rev-vdW-DF2 single point in our DFT code (150 atoms): 45 s on 16 vCPUs (AMD EPYC).", "rev-vdW-DF2 relaxation with a search for a lower electronic state in our DFT code, 5 runs (150 atoms): 197 to 717 s each on 16 vCPUs (AMD EPYC 9755).", "r²SCAN+rVV10 spin–orbit single point in our DFT code (150 atoms): 15 s on one H200.", "r²SCAN+rVV10 spin–orbit single point with a search for a lower electronic state in our DFT code, 3 runs (150 atoms): 15 to 19 s each on one H100."]}